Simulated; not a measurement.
{"formula": "Li6UTi2N6", "space_group": "P-31m", "property": "magnetic ground state among collinear orders", "method": {"name": "r²SCAN", "program": "dft", "known_error": "On compounds of Ce, Yb and the actinides in our tests, it told rightly whether a magnet has a net moment or is an antiferromagnet in 29 of 41, and gave moments to 30 of 43 that have no magnetic order. Its competing phases and elements may have used any of our builds. Put on one zero, their energies agreed within 0.13 meV per atom in nine of ten, but about one magnetic run in fifty ended in another state."}, "notes": ["The moments are spins alone, and a site's is that within a sphere whose radius is about 0.4 of its atom's shortest bond.", "The values with spin–orbit coupling rest on a further run, with no atom moved and the spins started along c. All the others leave it out. A small change in an actinide's spin doesn't show that the coupling matters little.", "A partly filled 5f shell has several states in r²SCAN, and a calculation can end in one that is up to 0.1 eV per atom above the lowest, with another gap and another ranking of the magnetic orders. In our tests, r²SCAN's volumes for metals with moments on uranium ran from 4% too small to 7% too large. In our tests against measurement, r²SCAN bound U₂N₃ too strongly, by 0.12 to 0.15 eV per atom, though it had UN's formation energy right.", "The moments on uranium are the spins alone, without the orbital moment, which opposes the spin and is usually as large or larger. The real moments on uranium, and their order, may be quite different, and in many such metals they vanish.", "DFT can miss strong correlation in the 5f bands of uranium, so the real states at the Fermi level may be quite different.", "r²SCAN can give a metal moments that are too large, or that the real one lacks, and can choose the wrong order."], "caution": "Some of these results are doubtful; see the notes after them.", "values": {"magnetic_order": "antiferromagnetic", "kind_of_order_is_decided_in_this_method": true, "net_moment_μB_per_formula_unit": 0.0, "site_moments_μB": {"U": [0.86, -0.86], "Ti": [0.34, -0.34], "N": [0.04, -0.04]}, "with_spin_orbit": {"sizes_of_spin_moments_μB": {"U": 0.76, "Ti": 0.35}}, "without_it_on_the_same_k_points": {"sizes_of_spin_moments_μB": {"U": 0.85, "Ti": 0.34}}, "list_of_orders": [{"order": "the ground state's order (spins opposed in none of the Ti–U pairs at 3.22 Å and all of the U–U pairs at 5.40 Å)", "energy_meV_per_magnetic_atom": -8.2}, {"order": "parallel spins", "energy_meV_per_magnetic_atom": 0}, {"order": "spins opposed in 2/3 of the Ti–U pairs at 3.22 Å and all of the U–U pairs at 5.40 Å", "energy_meV_per_magnetic_atom": 42}, {"order": "spins opposed in all of the Ti–U pairs at 3.22 Å and all of the U–U pairs at 5.40 Å (0.6 μB on U)", "energy_meV_per_magnetic_atom": 70}, {"order": "Ti opposed to U (spins opposed in all of the Ti–U pairs at 3.22 Å and none of the U–U pairs at 5.40 Å) (0.6 μB on U)", "energy_meV_per_magnetic_atom": 71}]}, "structure": {"cell": {"a": 5.572, "c": 5.399}, "sites": [["Li", "6k", 0.3397, 0, 0.3788], ["U", "1a", 0, 0, 0], ["Ti", "2c", "1/3", "2/3", 0], ["N", "6k", 0.3393, 0, 0.7816]], "relaxed_in": "r²SCAN", "starting_structure": "a calculated one, made by putting other elements into a structure from the Materials Project or the Crystallography Open Database and relaxing it with the learned potential PET-OMat"}, "ground_state": {"method": "r²SCAN", "program": "dft", "energy_above_hull_meV_per_atom": 67}, "notes_on_the_results": {"notes": ["By their coarse meshes of k-points, the list's energies can be several meV off.", "Spins are opposed in all of the U–U pairs at 5.40 Å and in none at 5.57 Å. The spins form alternating (001) layers, 5.4 Å apart.", "This is the lowest state found from 12 collinear starts. The list's distances and energies, per U, are from rougher runs with fewer k-points, on the structure relaxed from parallel spins. With the full k-points, and relaxed only where that promised a gain, this state lies 6.6 meV per U below parallel spins. Relaxing this order promised next to no gain, so its structure is the one to which the parallel start relaxed. The list leaves out further states, from +47 up.", "The Ti ions lie on a symmetry axis and, by a rough count from the net moment, may have their d level partly filled, and no run started from a Jahn–Teller distortion that alternates from ion to ion. So r²SCAN could have missed a gap that needs such a distortion, or an order of the orbitals or charges.", "The ground state's bands, in r²SCAN, touch or overlap only slightly, and that functional can close a real gap.", "Spin–orbit coupling takes the ground state's density of states at the Fermi level from 0.15 to 0.20 per eV per atom."]}}